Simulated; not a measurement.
{"formula": "SrTaF7", "space_group": "P2_1/m", "property": "relaxed structure and formation energy", "method": {"name": "r²SCAN", "program": "dft", "known_error": "On oxides and halides in our tests, it missed measured formation enthalpies by 0.07 eV per atom and volumes by 1% on average. Its competing phases and elements may have used one too. Put on one zero, their energies agreed within 0.13 meV per atom in nine of ten, but about one magnetic run in fifty ended in another state."}, "notes": ["A learned potential took the relaxation's first steps, and DFT finished it. No distortion of lower symmetry was looked for, except any that an order of spins or orbitals brings, so the crystal may be unstable against one.", "The values with spin–orbit coupling rest on a further run, with no atom moved. All the others leave it out.", "The hull is built from a list of measured and predicted phases of these elements, in the same method. Most of those were relaxed by a learned potential and then loosely by DFT, which in a few left the potential's cell as it was.", "In our tests the cohesive energies of 22 transition metals missed by 0.4 eV per atom on average, and a compound carries its elements' errors in proportion.", "A label such as F1 counts that element's sites, in the structure's order.", "The formation energy is relative to fcc Sr (ferromagnetic in r²SCAN, unlike the real metal; the moments lower that metal by about 8 meV per Sr atom), bcc Ta and F₂ molecules.", "Our list of phases has no other structure of this formula, so none was compared.", "The gap of a halide in r²SCAN is typically 25 to 35% too narrow, by our tests."], "structure": {"cell": {"a": 4.875, "b": 7.218, "c": 6.718, "beta": 94.29}, "sites": [["Sr", "2e", 0.031, 0.25, 0.3169], ["Ta", "2e", 0.4644, 0.25, 0.7817], ["F", "2e", 0.1671, 0.25, 0.9542], ["F", "2e", 0.5837, 0.25, 0.5053], ["F", "2e", 0.649, 0.25, 0.0514], ["F", "4f", 0.1923, 0.0758, 0.6412], ["F", "4f", 0.3239, 0.5264, 0.2155]], "relaxed_in": "r²SCAN", "before_relaxation": {"source": "a calculated one from the Materials Project", "space_group": "P2_1/m", "cell": {"a": 4.868, "b": 7.2, "c": 6.715, "beta": 94.22}, "sites": [["Sr", "2e", 0.0314, 0.25, 0.3159], ["Ta", "2e", 0.4633, 0.25, 0.7825], ["F", "2e", 0.1615, 0.25, 0.953], ["F", "2e", 0.5841, 0.25, 0.5052], ["F", "2e", 0.6449, 0.25, 0.0535], ["F", "4f", 0.1921, 0.0746, 0.6407], ["F", "4f", 0.3223, 0.5257, 0.2144]]}}, "values": {"formation_energy_eV_per_atom": -3.828, "energy_above_hull_meV_per_atom": 0, "cohesive_energy_eV_per_atom": 5.6, "band_gap_eV": 6.31, "gap_is_direct": false, "least_direct_gap_eV": 6.38, "density_g_per_cm3": 5.66, "volume_Å3_per_atom": 13.09, "magnetic_order": "none", "formation_energy_with_spin_orbit_eV_per_atom": -3.826, "band_gap_with_spin_orbit_eV": 6.27, "least_direct_gap_with_spin_orbit_eV": 6.33, "dimensions_of_bonding": 3, "is_polar": false, "nearest_neighbours_Å": {"Ta–F": 1.91, "Sr–F": 2.48}, "neighbours": {"Sr": "10 F at 2.48 to 2.89 Å", "Ta": "7 F at 1.91 to 2.01 Å", "F1, F3 and F5": "1 Ta at 1.91 to 1.96 Å and 1 Sr at 2.48 to 2.57 Å", "F2 and F4": "1 Ta at 1.99 to 2.01 Å and 2 Sr at 2.59 to 2.89 Å"}, "shortest_distances_of_other_pairs_Å": {"Sr–Ta": 3.64}, "lowest_mixture_of_other_formulas": [{"formula": "TaF5", "space_group": "C2/m", "share_of_atoms": 0.667, "formation_energy_eV_per_atom": -3.468, "structure_is_from": "the Materials Project"}, {"formula": "SrF2", "space_group": "Fm-3m", "share_of_atoms": 0.333, "formation_energy_eV_per_atom": -4.24, "structure_is_from": "the Materials Project"}], "energy_above_that_mixture_meV_per_atom": -102}, "notes_on_the_results": {"notes": ["Through its 10 F, Sr shares a face with 1 Ta, edges with 2 Sr, and corners with 2 Sr and 7 Ta. Through its 7 F, Ta shares a face with 1 Sr, and corners with 7 Sr.", "The relaxed crystal is itself among the listed phases, one from the Materials Project, and the Materials Project or the COD lists a sample in its space group.", "No moments survive from a start with parallel spins.", "The band gap is indirect, from Γ to the zone-boundary point k = (0, 0, 0.5). The least direct gap lies at the zone-boundary point k = (0, 0, 0.5). Here k is in the reciprocal axes of the conventional cell."]}, "run_times": {"relaxation_and_ground_state": ["r²SCAN single point, 2 runs (18 atoms): 7 s (24 k-points) and 8 s (40 k-points, spin-polarised) on 4 vCPUs (AMD EPYC).", "r²SCAN single point (18 atoms, 168 k-points): 8 s on 16 vCPUs (AMD EPYC).", "r²SCAN relaxation (18 atoms, 40 k-points, 6 steps): 4 s on 16 vCPUs (AMD EPYC).", "r²SCAN single point with band energies (18 atoms, 40 k-points, bands at 109 k-points): 8 s on 16 vCPUs (AMD EPYC).", "r²SCAN single point with band energies (18 atoms, 40 k-points, bands at 40 k-points): 12 s on 4 vCPUs (AMD EPYC).", "r²SCAN+SOC single point with band energies (18 atoms, 24 k-points, bands at 14 k-points): 12 s on 16 vCPUs (AMD EPYC).", "Together these used 10 vCPU-minutes."]}}